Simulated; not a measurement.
{"formula": "CuNiPdSe4", "space_group": "Imma", "property": "Bader charges", "method": {"name": "r²SCAN, with Bader's analysis of the density", "program": "our DFT code", "known_error": "In our tests on over 100 crystals, our DFT code's and VASP's mean charges of an element differed by 0.01 e in the median, and by about 0.3 e at most, in perchlorates, where our DFT code's match a calculation with all the electrons."}, "notes": ["Sites are numbered by element in the order of the structure's list, and are given only where an element's atoms differ by 0.05 e or more.", "A Bader charge is not an oxidation state: in a salt it's usually smaller, and in an alloy it also counts how the atoms share the space.", "Our own script averages the atoms' charges, and gives any maximum of the density on a bond between two like atoms of a non-metal or metalloid to those atoms.", "Electrons between the atoms, as in an electride, count as an atom's unless the density has a maximum there.", "The remaining notes are on the crystal's structure and ground state.", "Without a U, r²SCAN can turn an insulating sulfide or selenide with moments into a metal, as r²SCAN did GaV₄S₈ in our tests, though most such metals had no gap in HSE06 either.", "r²SCAN can give a metal moments that are too large, or that the real one lacks, and can choose the wrong order."], "values": {"mean_charges_e": {"Cu": 0.46, "Ni": 0.61, "Pd": 0.33, "Se": -0.35}, "charges_of_unlike_sites_e": {"Se1": -0.39, "Se2": -0.32}, "mean_basin_volumes_Å3": {"Cu": 15.3, "Ni": 10.7, "Pd": 15.5, "Se": 23.6}}, "structure": {"cell": {"a": 7.167, "b": 7.337, "c": 10.328}, "sites": [["Cu", "4e", 0, 0.25, 0.6326], ["Ni", "4c", 0.25, 0.25, 0.25], ["Pd", "4a", 0, 0, 0], ["Se", "8h", 0, 0.0243, 0.2434], ["Se", "8i", 0.239, 0.25, 0.013]], "relaxed_in": "r²SCAN", "starting_structure": "a calculated one from the Alexandria database"}, "ground_state": {"method": "r²SCAN", "program": "our DFT code", "energy_above_hull_meV_per_atom": 0, "magnetic_order": "ferromagnetic"}, "run_times": {"this_property": ["Our DFT code, r²SCAN single point with Bader charges (14 atoms, 384 k-points, spin-polarised): 2.0 min on 16 vCPUs (Intel Xeon)."]}}